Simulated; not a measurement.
{"material": "amorphous SiO₂/largely crystalline HfO₂ with an oxide layer of Zr, at 3.6×10¹⁴ cations/cm²", "family": "thinner and thicker dipole layers between amorphous silica and largely crystalline hafnia", "design": {"dopant": "Zr", "codopant": null, "share": 50, "cations": 4}, "added_cations_1e14_per_cm2": {"Zr": 3.63}, "method": "Learned potentials made this structure. NEP89 quenched the two films, and PET-MAD relaxed them, and then, with every mass set to 25 u, melted the middle of the stack at 5000 K, held it at 3200 K for 4.5 ps, cooled it to 1400 K in 9 ps and then to 100 K, and relaxed it. r²SCAN at 500 eV (PAW, Γ point, dipole correction) then relaxed it for up to 12 steps, towards 0.12 eV/Å. Atoms tagged 0 stayed where the potentials put them, and those tagged 2 moved as one body. The undoped stacks' and crystalline oxides' values were calculated beforehand in the DFT code, with the same PAW files. A threshold shift is the vacuum step of a blank, which is the same stack with a layer of HfO₂, less this stack's. The blank's layer has as many cations as this one. What HSE06 adds to the blank is taken from a blank with eight. No cell was tested for whether bonds still join the silica to the hafnia.", "check_against_measurements": "At this dose the method failed its check. With La, Al and Y, mean shifts from the blank were 0.165 V off, where predicting no shift gives 0.166, though the three came out in the measured order. From the stack with no layer, which wasn't the check's zero, they were 0.05 V off. The measured values were interpolated or scaled from other doses, and the other elements and quantities are unchecked at this one. No measured shift was compared for Zr.", "limits": "There is no silicon channel, gate metal or fixed charge, and the layer was put at the interface by hand. The potentials have no explicit long-range electrostatics. PET-MAD's energies favour large dipoles more than r²SCAN's do, so it probably exaggerates differences between layers. The slab's free faces can set its gap. The melt's height is fixed by an assumed volume for each oxide, which the added thickness mostly repeats.", "note": "This is one small glass. Its step scatters from glass to glass by 0.6 to 1.2 V, depending on the layer, so only the mean of many is a prediction. A state's shares are as the DFT code divides it among the atoms, and another division would give other shares.", "zero_of_the_shifts": "The blank only adds HfO₂ to HfO₂, which should shift nothing, yet its vacuum step lies 0.21 ± 0.05 V from that of the stack with no layer, for an unknown cause. So the zero of these shifts is unsure by about that much, and those from the blank were mostly more negative than the measured ones. This layer's mean shift is negative from the blank and positive from the stack with no layer, so the calculation doesn't show which way it moves a threshold.", "threshold_shift_of_all_cells_V": {"mean": -0.005, "standard_error": 0.066, "cells": 126, "mean_from_the_stack_with_no_layer": 0.207}, "r2SCAN": {"vacuum_step_hafnia_less_silica_eV": -1.145, "slab_gap_eV": 4.067, "highest_filled_state_shares": {"O": 0.93, "Si": 0.0, "Hf": 0.06, "Zr": 0.01}, "lowest_empty_state_shares": {"O": 0.37, "Si": 0.01, "Hf": 0.25, "Zr": 0.36}, "threshold_shift_V": -0.229, "largest_force_left_eV_per_angstrom": 0.09, "dopants": {"Zr": {"effective_coordination_number": 4.86, "oxygen_bond_angstrom": 2.063, "share_of_its_oxygens_on_Si": 0.5, "share_of_its_oxygens_on_Hf": 0.67}}, "Si_O_Si_bridges": 44, "oxygens_on_one_Si": 9, "O_O_bonds": 0}, "structure_from_the_learned_potentials": {"cell_angstrom": [10.5, 10.5, 28.0], "elements": "O O O O Si O Si O O O O O Si O O Si Si Si O Si Si O O O Si O Si O O Si O O O Si O O O O O Si Si O O Si O O O O O Si Si O O O O O O Si Si O Si O O O Si Si O O Si O O Si O Hf Hf O O O O O O O O O O O O Hf O O Hf Hf O O O Hf Hf O O Hf O Hf Hf O Hf Hf Hf Hf O O Hf O Hf O O O O O O O O O O Hf O O O O Hf Hf Hf Hf O O O O Hf O Hf O O Hf O O O Zr O Zr Zr O Zr O O O O O", "tags": "010011110010000101000110111100010010000011101100100010111111000110101101212112222211122112221222111211121121112222121111211121222112122222212111111111111111", "positions_angstrom": [[7.958, 3.794, 7.714], [6.16, 8.51, 10.096], [5.118, 6.359, 5.414], [9.864, 5.05, 6.164], [2.888, 9.74, 9.587], [0.828, 2.835, 9.861], [3.49, 4.542, 10.875], [6.478, 1.553, 15.228], [9.252, 0.925, 7.866], [0.346, 1.408, 5.733], [4.864, 4.014, 11.599], [6.62, 9.999, 7.728], [1.799, 3.466, 8.677], [5.679, 4.941, 7.503], [5.818, 0.955, 5.555], [0.281, 7.513, 12.113], [1.825, 1.175, 6.41], [6.013, 8.512, 11.721], [1.164, 7.209, 6.621], [4.845, 2.131, 6.106], [5.746, 4.946, 5.87], [6.546, 3.552, 9.774], [6.877, 2.195, 12.046], [1.703, 10.051, 6.416], [1.035, 1.331, 10.493], [4.62, 7.873, 12.246], [8.06, 6.286, 11.826], [7.392, 4.817, 11.985], [5.318, 7.782, 7.744], [0.31, 5.913, 7.195], [3.46, 8.271, 6.069], [2.273, 4.177, 11.853], [8.858, 8.914, 8.895], [5.643, 9.071, 8.677], [2.77, 8.832, 10.899], [2.117, 8.838, 8.494], [7.311, 4.863, 5.406], [4.976, 3.59, 5.354], [1.847, 2.175, 7.698], [2.095, 8.552, 6.896], [9.387, 7.481, 9.459], [9.489, 9.624, 15.91], [8.071, 0.445, 10.515], [9.296, 1.217, 6.236], [1.822, 7.084, 12.488], [3.207, 3.872, 9.406], [4.357, 10.012, 8.995], [9.771, 6.56, 8.221], [8.296, 6.589, 10.261], [6.4, 3.652, 8.187], [5.002, 7.804, 6.144], [8.697, 2.614, 5.66], [0.124, 7.634, 10.508], [8.28, 0.032, 5.687], [0.008, 0.21, 9.967], [8.362, 0.347, 13.433], [3.512, 6.162, 10.695], [9.075, 0.024, 9.258], [7.47, 0.646, 12.068], [4.928, 2.752, 16.846], [6.719, 10.214, 6.091], [3.318, 1.574, 5.832], [5.481, 2.404, 7.616], [3.033, 3.087, 14.427], [9.924, 2.953, 15.38], [8.514, 4.124, 6.218], [2.448, 0.734, 9.974], [6.064, 8.851, 5.466], [6.429, 3.614, 11.379], [7.142, 7.513, 12.347], [1.253, 4.799, 7.928], [3.184, 7.456, 11.618], [6.251, 2.468, 20.822], [9.491, 9.43, 18.165], [7.716, 2.466, 22.215], [9.408, 5.924, 17.038], [10.353, 4.3, 19.047], [0.998, 5.968, 20.826], [0.998, 9.473, 20.822], [1.001, 2.472, 20.832], [8.974, 9.482, 20.624], [3.762, 7.722, 22.581], [6.382, 8.945, 16.083], [5.022, 0.632, 18.933], [0.196, 4.149, 14.263], [6.568, 4.214, 22.644], [3.725, 9.483, 20.626], [2.726, 7.902, 16.004], [5.785, 4.655, 15.204], [3.76, 4.22, 22.592], [5.138, 7.717, 21.116], [7.721, 5.965, 22.214], [9.584, 6.373, 12.604], [1.323, 7.721, 22.634], [8.976, 2.469, 20.633], [5.132, 0.719, 21.114], [6.943, 3.204, 16.169], [4.29, 7.721, 14.855], [7.822, 6.7, 14.866], [10.382, 0.721, 21.117], [7.621, 0.084, 17.644], [7.62, 0.04, 15.554], [2.579, 9.774, 18.693], [6.574, 7.716, 22.64], [5.983, 9.404, 18.047], [3.909, 4.09, 15.826], [7.721, 9.47, 22.211], [3.904, 2.41, 18.546], [10.011, 7.538, 18.995], [10.032, 0.744, 18.945], [2.47, 5.968, 22.211], [6.248, 9.468, 20.826], [2.469, 2.47, 22.22], [9.008, 4.22, 22.588], [4.918, 4.204, 19.086], [1.317, 0.718, 22.643], [2.372, 1.175, 18.464], [1.005, 9.229, 17.737], [2.41, 6.84, 18.201], [7.737, 3.589, 18.013], [9.008, 0.718, 22.589], [1.772, 9.31, 14.946], [1.125, 6.38, 15.807], [8.252, 6.332, 18.594], [6.565, 0.719, 22.64], [3.829, 9.178, 17.28], [3.759, 0.721, 22.588], [1.32, 4.222, 22.646], [10.386, 7.721, 21.112], [9.432, 2.619, 18.294], [4.314, 6.029, 18.484], [10.384, 4.218, 21.12], [5.079, 7.797, 19.077], [8.975, 5.971, 20.628], [9.013, 7.722, 22.582], [3.728, 5.966, 20.628], [2.47, 9.473, 22.21], [3.726, 2.473, 20.634], [5.133, 4.215, 21.119], [2.718, 4.108, 17.605], [6.249, 5.964, 20.829], [5.941, 6.811, 15.61], [4.041, 6.036, 16.473], [0.266, 1.732, 14.608], [0.166, 3.46, 16.767], [0.161, 10.157, 14.335], [7.694, 8.23, 18.471], [1.509, 3.03, 13.246], [9.552, 5.848, 15.011], [8.563, 4.001, 15.12], [1.012, 5.456, 17.682], [1.022, 1.405, 12.107], [6.396, 6.178, 17.525], [6.246, 10.044, 12.198], [8.855, 1.899, 16.262], [10.354, 8.837, 12.878]]}, "structure_after_r2SCAN": {"cell_angstrom": [10.5, 10.5, 28.0], "elements": "O O O O Si O Si O O O O O Si O O Si Si Si O Si Si O O O Si O Si O O Si O O O Si O O O O O Si Si O O Si O O O O O Si Si O O O O O O Si Si O Si O O O Si Si O O Si O O Si O Hf Hf O O O O O O O O O O O O Hf O O Hf Hf O O O Hf Hf O O Hf O Hf Hf O Hf Hf Hf Hf O O Hf O Hf O O O O O O O O O O Hf O O O O Hf Hf Hf Hf O O O O Hf O Hf O O Hf O O O Zr O Zr Zr O Zr O O O O O", "tags": "010011110010000101000110111100010010000011101100100010111111000110101101212112222211122112221222111211121121112222121111211121222112122222212111111111111111", "positions_angstrom": [[7.958, 3.794, 7.714], [6.168, 8.512, 10.076], [5.118, 6.359, 5.414], [9.864, 5.05, 6.164], [2.876, 9.771, 9.576], [0.807, 2.842, 9.849], [3.423, 4.627, 10.824], [6.344, 1.97, 14.99], [9.252, 0.925, 7.866], [0.346, 1.408, 5.733], [4.795, 4.148, 11.573], [6.62, 9.999, 7.728], [1.799, 3.466, 8.677], [5.679, 4.941, 7.503], [5.818, 0.955, 5.555], [0.233, 7.604, 12.098], [1.825, 1.175, 6.41], [5.972, 8.545, 11.685], [1.164, 7.209, 6.621], [4.845, 2.131, 6.106], [5.746, 4.946, 5.87], [6.501, 3.631, 9.765], [6.739, 2.254, 11.954], [1.703, 10.051, 6.416], [0.993, 1.351, 10.52], [4.605, 7.839, 12.187], [8.014, 6.334, 11.777], [7.335, 4.876, 11.969], [5.318, 7.782, 7.744], [0.31, 5.913, 7.195], [3.46, 8.271, 6.069], [2.172, 4.28, 11.758], [8.858, 8.914, 8.895], [5.643, 9.071, 8.677], [2.756, 8.907, 10.913], [2.117, 8.838, 8.494], [7.311, 4.863, 5.406], [4.976, 3.59, 5.354], [1.847, 2.175, 7.698], [2.095, 8.552, 6.896], [9.38, 7.485, 9.447], [9.314, 10.065, 15.787], [7.958, 0.49, 10.417], [9.296, 1.217, 6.236], [1.776, 7.172, 12.482], [3.208, 3.883, 9.382], [4.357, 10.012, 8.995], [9.771, 6.56, 8.221], [8.27, 6.594, 10.214], [6.4, 3.652, 8.187], [5.002, 7.804, 6.144], [8.697, 2.614, 5.66], [0.113, 7.67, 10.489], [8.28, 0.032, 5.687], [-0.066, 0.241, 10.029], [8.274, 0.52, 13.297], [3.402, 6.242, 10.604], [9.039, 0.031, 9.248], [7.348, 0.728, 11.952], [4.768, 3.199, 16.696], [6.719, 10.214, 6.091], [3.318, 1.574, 5.832], [5.481, 2.404, 7.616], [2.875, 3.394, 14.356], [9.747, 3.337, 15.258], [8.514, 4.124, 6.218], [2.395, 0.752, 9.964], [6.064, 8.851, 5.466], [6.345, 3.707, 11.357], [7.123, 7.577, 12.285], [1.253, 4.799, 7.928], [3.132, 7.505, 11.588], [6.009, 2.98, 20.674], [9.306, 9.926, 18.008], [7.474, 2.977, 22.066], [9.242, 6.364, 16.927], [10.125, 4.797, 18.906], [0.756, 6.48, 20.677], [0.757, 9.984, 20.673], [0.759, 2.983, 20.683], [8.732, 9.993, 20.476], [3.52, 8.234, 22.432], [6.194, 9.383, 15.941], [4.773, 1.106, 18.777], [0.1, 4.469, 14.165], [6.326, 4.726, 22.496], [3.484, 9.994, 20.477], [2.563, 8.331, 15.859], [5.618, 5.088, 15.045], [3.519, 4.732, 22.443], [4.896, 8.228, 20.967], [7.479, 6.477, 22.065], [9.518, 6.468, 12.553], [1.082, 8.233, 22.485], [8.735, 2.981, 20.484], [4.89, 1.23, 20.966], [6.761, 3.612, 15.983], [4.123, 8.178, 14.712], [7.694, 7.124, 14.798], [10.14, 1.233, 20.968], [7.388, 0.574, 17.486], [7.445, 0.445, 15.424], [2.409, 10.298, 18.538], [6.332, 8.228, 22.492], [5.775, 9.875, 17.89], [3.738, 4.52, 15.672], [7.479, 9.982, 22.062], [3.688, 2.907, 18.386], [9.796, 8.042, 18.851], [9.797, 1.238, 18.805], [2.229, 6.48, 22.062], [6.006, 9.979, 20.677], [2.227, 2.981, 22.071], [8.766, 4.732, 22.439], [4.691, 4.702, 18.937], [1.075, 1.23, 22.495], [2.155, 1.686, 18.295], [0.823, 9.725, 17.644], [2.216, 7.249, 18.019], [7.51, 4.059, 17.833], [8.766, 1.23, 22.441], [1.563, 9.711, 14.821], [0.943, 6.784, 15.653], [8.073, 6.838, 18.45], [6.323, 1.23, 22.491], [3.623, 9.638, 17.11], [3.517, 1.233, 22.439], [1.078, 4.734, 22.497], [10.144, 8.233, 20.964], [9.196, 3.106, 18.164], [4.138, 6.524, 18.332], [10.143, 4.73, 20.971], [4.85, 8.303, 18.931], [8.733, 6.483, 20.48], [8.771, 8.234, 22.433], [3.486, 6.478, 20.48], [2.228, 9.985, 22.061], [3.484, 2.985, 20.485], [4.891, 4.726, 20.971], [2.531, 4.508, 17.405], [6.008, 6.476, 20.68], [5.78, 7.241, 15.466], [3.871, 6.469, 16.316], [0.025, 2.059, 14.511], [-0.045, 3.899, 16.644], [-0.042, 10.48, 14.123], [7.493, 8.73, 18.32], [1.351, 3.241, 13.207], [9.405, 6.228, 14.91], [8.404, 4.397, 14.941], [0.827, 5.866, 17.518], [0.956, 1.46, 12.14], [6.199, 6.68, 17.392], [6.162, 10.091, 12.14], [8.654, 2.332, 16.157], [10.256, 8.913, 12.854]]}, "run_times": ["melt and quench of 2 cells with the learned potential PET-MAD, 64 runs (156 atoms): 1,876 to 5,556 s each on 4 vCPUs (AMD EPYC, Intel Xeon).", "r²SCAN relaxation, 128 runs (156 atoms): 100 to 693 s each on 16 vCPUs (AMD EPYC, Intel Xeon).", "HSE06 single point, 4 runs (156 atoms): 367 to 879 s each on 16 vCPUs (AMD EPYC, Intel Xeon)."]}